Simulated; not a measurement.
{"formula": "Ca3Al2Si3O12", "space_group": "Ia-3d", "property": "point defect", "of": {"defect": "Si vacancy"}, "method": {"name": "HSE06 supercell at one k-point, with the atoms held where r²SCAN left them after a search in PBEsol, and corrected for its size", "program": "VASP 6.6.1, with our DFT code for the band gap and the permittivities, and pydefect 0.10.1 for the correction", "known_error": "This sort of defect wasn't checked systematically, but donors' levels deeper than 0.1 eV were 0.3 eV from measured ones on average, and anion vacancies' 0.5 eV; it binds localised holes less deeply than our study in r²SCAN, by up to 2 eV in the widest gaps."}, "notes": ["Only the nearest neighbours are listed, so longer bonds may be left out.", "The remaining notes are on the crystal's structure and ground state.", "The gap in r²SCAN is typically 20 to 30% too narrow, by our tests."], "caution": "Some of these results are doubtful; see the notes after them.", "structure": {"cell": {"a": 11.846}, "sites": [["Ca", "24c", 0.125, 0, 0.25], ["Al", "16a", 0, 0, 0], ["Si", "24d", 0.375, 0, 0.25], ["O", "96h", 0.0383, 0.0451, 0.6512]], "relaxed_in": "r²SCAN", "starting_structure": "a measured one from the Crystallography Open Database"}, "values": {"host_band_gap_eV": 7.07, "stable_charges": null, "transition_levels": [{"charges": "+3/+2", "above_valence_band_eV": null, "below_conduction_band_eV": null}, {"charges": "+2/0", "above_valence_band_eV": null, "below_conduction_band_eV": null}, {"charges": "0/-1", "above_valence_band_eV": null, "below_conduction_band_eV": null}, {"charges": "-1/-3", "above_valence_band_eV": null, "below_conduction_band_eV": null}, {"charges": "-3/-4", "above_valence_band_eV": 4.18, "below_conduction_band_eV": 2.89}]}, "ground_state": {"method": "r²SCAN", "program": "our DFT code", "energy_above_hull_meV_per_atom": 0, "magnetic_order": "none"}, "notes_on_the_results": {"notes": ["Charges from +4 to −4 were calculated, in a supercell of 80 atoms whose images lie 10.3 Å apart. There, at one mean-value k-point, away from Γ, VASP relaxed 66 defect structures with PBEsol, and then, with r²SCAN, the best at each charge that the defect held. A relaxation stops, often at its first step in the second functional, once it is predicted to gain under 4 meV more in the first or 8 meV in the second, and that gain is counted. One that runs out of steps may have up to 50 meV left. The size correction (after Kumagai and Oba) uses a static permittivity of 8.6.", "VASP then ran HSE06 on eight of the defect's structures and on the perfect cell, with the atoms held. Those are the states that were stable in r²SCAN or might become so, and the hybrid hasn't tested any other charge. The valence-band top is the perfect cell's highest level, moved by r²SCAN's step from its k-point to the true top, and the gap of 7.1 eV is HSE06's by our DFT code.", "The study in r²SCAN has these doubts. At a charge of −2 the second hole comes out 1.66 eV less deep than the first, but from plain r²SCAN, which tends to spread such carriers. So that charge may well lie lower, and its energy and levels aren't settled. That charge may be the lowest in mid-gap, so the energy there isn't settled. With the Fermi level at the conduction-band bottom, Al on Si's site and a distant vacancy of Al together cost 3.8 eV less, so there this vacancy may turn into such a pair. By this method a hole also traps itself in the perfect crystal, by 0.77 eV, so no more than the rest of its depth binds it to the defect. Whether a charge more positive than −2 is stable isn't known, since that turns on an energy that this method can't give. The hybrid ran only on its structures, so a level beside a charge of −2 isn't settled here either.", "As the Fermi level rises through the gap, the defect's charge seems to go from +3 to +2, then 0, then −1, then −3, then −4. (+3/+2) isn't settled, and came out 0.08 eV above the valence-band top and 6.98 eV below the conduction-band bottom. (+2/0) isn't settled, and came out 2.20 eV above the valence-band top and 4.86 eV below the conduction-band bottom. It takes more than one electron at once, but there the charge +1 lies 0.01 eV higher, so near that a negative U isn't shown. (0/−1) isn't settled, and came out 3.43 eV above the valence-band top and 3.63 eV below the conduction-band bottom. (−1/−3) isn't settled, and came out 3.47 eV above the valence-band top and 3.59 eV below the conduction-band bottom. It takes more than one electron at once, but there the charge −2 lies 0.09 eV higher, so near that a negative U isn't shown. (−3/−4) lies 4.18 eV above the valence-band top and 2.89 eV below the conduction-band bottom.", "Counting from the valence-band top, the study from r²SCAN's energies, in the same gap, has (+3/+2) at 0.49 eV; (+2/+1) at 1.95 eV; (+1/0) at 2.34 eV; (0/−2) at 3.18 eV; (−2/−3) unsettled at 3.19 eV; (−3/−4) at 4.85 eV. That study's energy at a charge of −3 isn't plain r²SCAN's, whose self-interaction tends to spread a carrier. The trapped hole's energy is taken from its orbital, as calculated in the same structure without that carrier. Not all of that study's levels are settled.", "At a charge of −4, its 4 nearest O (at first 1.65 Å away) move about 0.4 Å outwards. At a charge of −3, with one unpaired electron and 81% of the atoms' spin on one O, its 4 nearest O (at first 1.65 Å away) move about 0.35 Å outwards. At a charge of −1, with one unpaired electron and 87% of the atoms' spin on two O, one O atom nearby moves 1.4 Å, into the empty site, and then has 1 O at 1.43 Å. At a charge of 0, one O atom nearby moves 1.6 Å, into the empty site, and then has 2 O at 1.47 Å. At a charge of +2, one O atom nearby moves 1.5 Å, into the empty site, and then has 2 O at 1.40 to 1.45 Å, while one other O atom moves 1.5 Å towards the site, and 4 atoms have between them formed 3 O–O bonds of 1.40 to 1.46 Å.", "At a charge of +3, HSE06 leaves a force of 1.3 eV/Å, net of any in the perfect cell, on an atom, so that state might gain up to some tenths of an eV by relaxing. With self-interaction taken out, the study in r²SCAN traps a hole 4.85 eV from the valence-band top, at a charge of −3. Methods can differ by half an eV or more on such a carrier, even on one structure.", "At a charge of −2 or above, the vacancy's holes can bond the anions around it in many ways. So further starting structures brought those anions together, or moved one towards the empty site. The most promising new structures, if any, were also relaxed in r²SCAN, and count where it finds them clearly lower. A still lower one isn't ruled out. That near the valence-band top, and at so high a charge, (+3/+2) may not lie in the gap at all, given the error of the correction for the cell's size.", "HSE06 often makes so wide a gap too narrow, by a few tenths of an eV or, in the widest, by over 2 eV, so levels may lie further from one edge or both than is given, and one just inside the true gap may be missed."]}, "run_times": {"this_property": ["Our DFT code, r²SCAN single point (80 atoms, 3×3×3 k-mesh): 8 s on 16 vCPUs (AMD EPYC).", "Our DFT code, HSE06 single point (80 atoms, 2×2×2 k-mesh): 2.9 min on 16 vCPUs (AMD EPYC).", "Our DFT code, r²SCAN single point with band energies (80 atoms, 3×3×3 k-mesh, bands at 4 k-points): 12 s on 16 vCPUs (AMD EPYC).", "Our DFT code, r²SCAN DFPT Γ-point phonons, permittivity and Born charges with their ground state (80 atoms, 3×3×3 k-mesh, further k-points of its own for the field's response): 9.0 min on 16 vCPUs (Intel Xeon).", "pydefect, finite-size charge corrections, 77 runs: 2 to 3 s each on 4 vCPUs, summing to 3.0 min.", "Its runs, timed or not, include those on the perfect crystal, and the semilocal search for the defect's structures."]}}